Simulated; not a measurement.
{"formula": "C7H12O6", "space_group": "P2_1", "property": "Bader charges", "method": {"name": "r²SCAN+rVV10, with Bader's analysis of the density", "program": "our DFT code", "known_error": "In our tests on over 100 crystals, our DFT code's and VASP's mean charges of an element differed by 0.01 e in the median, and by about 0.3 e at most, in perchlorates, where our DFT code's match a calculation with all the electrons."}, "notes": ["Sites are numbered by element in the order of the structure's list, and are given only where an element's atoms differ by 0.05 e or more.", "A Bader charge is not an oxidation state: in a salt it's usually smaller, and in an alloy it also counts how the atoms share the space.", "Our own script averages the atoms' charges, and gives any maximum of the density on a bond between two like atoms of a non-metal or metalloid to those atoms.", "The remaining notes are on the crystal's structure and ground state.", "In a crystal of molecules, the gap in r²SCAN+rVV10 was typically 35 to 45% narrower than by G₀W₀ in our tests."], "values": {"mean_charges_e": {"C": 0.59, "H": 0.25, "O": -1.19}, "charges_of_unlike_sites_e": {"C1": 0.41, "C2": 0.53, "C3": 1.63, "C4": 0.53, "C5": 0.57, "C6": -0.02, "C7": 0.5, "H1": 0.63, "H2": 0.64, "H3": 0.05, "H4": 0.07, "H5": 0.07, "H6": 0.05, "H7": 0.04, "H8": 0.65, "H9": 0.04, "H10": 0.64, "H11": 0.03, "H12": 0.07, "O1": -1.18, "O2": -1.18, "O3": -1.24, "O4": -1.11, "O5": -1.21, "O6": -1.2}, "mean_basin_volumes_Å3": {"C": 6.5, "H": 4.8, "O": 15.9}}, "structure": {"cell": {"a": 6.039, "b": 7.452, "c": 9.087, "beta": 98.45}, "sites": [["C", "2a", 0.1002, 0, 0.2246], ["C", "2a", 0.0994, 0.2322, 0.749], ["C", "2a", 0.1141, 0.7423, 0.3648], ["C", "2a", 0.1319, 0.1979, 0.2594], ["C", "2a", 0.1401, 0.4305, 0.7831], ["C", "2a", 0.2908, 0.1321, 0.6985], ["C", "2a", 0.3731, 0.2585, 0.2685], ["H", "2a", 0.0077, 0.2468, 0.0496], ["H", "2a", 0.0128, 0.0209, 0.8624], ["H", "2a", 0.0734, 0.2267, 0.3653], ["H", "2a", 0.1677, 0.9675, 0.1224], ["H", "2a", 0.2136, 0.4905, 0.6913], ["H", "2a", 0.2435, -0.0064, 0.6706], ["H", "2a", 0.3448, 0.196, 0.6017], ["H", "2a", 0.3753, 0.5638, 0.9063], ["H", "2a", 0.3807, 0.4011, 0.2971], ["H", "2a", 0.3872, 0.3082, 0.055], ["H", "2a", 0.4317, 0.1319, 0.789], ["H", "2a", 0.4796, 0.1859, 0.3564], ["O", "2a", 0.0097, 0.7958, 0.8523], ["O", "2a", 0.0293, 0.1523, 0.8774], ["O", "2a", 0.1877, 0.6309, 0.4553], ["O", "2a", 0.2247, 0.8956, 0.345], ["O", "2a", 0.2772, 0.4603, 0.9196], ["O", "2a", 0.4589, 0.2275, 0.1332]], "relaxed_in": "r²SCAN+rVV10", "starting_structure": "a measured one from the Crystallography Open Database"}, "ground_state": {"method": "r²SCAN+rVV10", "program": "our DFT code", "energy_above_hull_meV_per_atom": 201, "magnetic_order": "none"}, "notes_on_the_results": {"notes": ["The remaining notes are on the crystal's structure and ground state.", "Its volume ends 5% smaller than in the measured structure from which it began. The calculation leaves out thermal and zero-point expansion."]}, "run_times": {"this_property": ["Our DFT code, r²SCAN+rVV10 single point with Bader charges (50 atoms, 96 k-points): 29 s on 16 vCPUs (AMD EPYC)."]}}